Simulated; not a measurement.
{"formula": "Ti3O", "space_group": "P-31c", "property": "surface energy and work function", "of": {"face": "(0 0 0 1)", "terminations": ["half a plane of O, with 3 Ti at 1.26 Å beneath it as cut", "half a plane of O, with 3 Ti at 1.26 Å beneath it as cut"]}, "method": {"name": "r²SCAN on a slab", "program": "dft", "known_error": "In our r²SCAN tests, work functions were 0.2 eV too low on average and up to 0.7 (37 faces of 16 crystals), and five elements' mean surface energies within 21% of measurement; compounds' are untested."}, "notes": ["The surface stress is rough: in our test on one face of a metal, it went from 0.8 to 1.9 N/m with the mesh and the thickness.", "The cut leaves half of one plane on each side, and a face that ends in a whole plane can have very different values.", "The cut breaks 39.4 Ti–Ti (3.00 to 3.06 Å) and 26.3 Ti–O (2.11 Å) bonds per nm², for the two new faces together.", "The slab's two sides end in the same planes, but their atoms may lie differently, so its energy and stress are their means, and any pair of numbers has one for each.", "The slab is bare and stoichiometric. A learned potential (PET-OMat) chose its cut and starting positions, from which r²SCAN relaxed it, with its middle held. A reconstruction may have been missed, and no other thickness was tried.", "The remaining notes are on the crystal's structure and ground state.", "A real form can lie above another if it is made at high pressure or temperature. DFT can also misrank two forms, as r²SCAN puts rutile above anatase, and hcp Co above bcc."], "caution": "The crystal's structure or ground state is in some doubt; see the notes after the results.", "values": {"mean_surface_energy_J_per_m2": 1.97, "work_function_eV": [4.03, 3.99], "mean_tensile_surface_stress_averaged_over_directions_N_per_m": 0.4, "outer_atoms_move_out_from_slab_middle_A": [{"O": -0.29}, {"O": -0.29}]}, "structure": {"cell": {"a": 5.133, "c": 9.468}, "sites": [["Ti", "12i", -0.0067, 0.3272, 0.6174], ["O", "2a", 0, 0, 0.25], ["O", "2c", "1/3", "2/3", 0.25]], "relaxed_in": "r²SCAN", "starting_structure": "a measured one from the Crystallography Open Database", "slab": {"atoms": 32, "thickness_A": 18.9, "surface_cell": {"a": 5.13, "b": 5.13, "gamma": 120.0}}}, "ground_state": {"method": "r²SCAN", "program": "dft", "energy_above_hull_meV_per_atom": 6, "magnetic_order": "none"}, "notes_on_the_results": {"notes": ["Another cut of this face gives 1.98 J/m².", "The remaining notes are on the crystal's structure and ground state.", "The crystal lies 6 meV per atom above another structure of this formula, one from our own calculations in space group Cmmm."]}, "run_times": {"this_property": ["The learned potential PET-OMat, first guess at the structure, which DFT may not use (16 atoms): 8 s on 4 vCPUs (AMD EPYC).", "The learned potential PET-OMat, screening and relaxations of candidate slabs, 3 runs (at most 112 atoms): from 32 s (1 face) to 2.4 min (14 faces) on 16 vCPUs (Intel Xeon), summing to 3.8 min.", "r²SCAN relaxation in a fixed cell, 4 runs (cell with vacuum): from 1.7 min (32 atoms, 64 k-points, 5 steps) to 30 min (64 atoms, 40 k-points, 8 steps) on 16 vCPUs, summing to 48 min.", "r²SCAN single point, 8 runs: from 11 s (16 atoms, 847 k-points) to 6.1 min (64 atoms, 77 k-points, cell with vacuum) on 16 vCPUs (AMD EPYC), summing to 17 min.", "Together these used 18 vCPU-hours.", "These runs were for 4 cuts of its faces together."]}}